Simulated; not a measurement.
{"formula": "HoCu2In", "space_group": "Fm-3m", "property": "orbital make-up of the electronic states", "method": {"name": "r²SCAN, with Löwdin's projections of the states", "program": "our DFT code", "known_error": "In our tests on 61 crystals, our DFT code and VASP agreed within 0.05 eV on a centre and 1 point on a share nine times in ten, but another choice of orbitals often changes a share by 10 to 60% of itself, and typically moves a centre by 0.1 eV, or by 0.3 for an early metal's d and 0.7 for a metal's p."}, "notes": ["Our DFT code projects the states on free atoms' orbitals, made orthogonal by Löwdin's method, and our own script averages over energy, so counts and shares are approximate.", "A shell's centre is the mean energy of the middle 80% of its filled states, over all its element's atoms, and its marks are the means around their 10% and 90% points. Its count includes its share of the bonds, so a formally empty shell has one too.", "Energies are from the Fermi level, and states are counted down to −12 eV, or −17 for Ho 5d, In 5s and In 5p. A shell may have gaps between its marks, so its centre is a mean and needn't be a level. Weight in a distant band can pull a mark far out, and the centre too.", "Densities of states are of both spins, and are converged to about 5%, except beside narrow peaks and in dips. Those at the Fermi level are averaged over about 0.1 eV, so beside a steep edge they take in its tail.", "The rest of the states lies in shells that aren't named, such as most elements' outer s, or in no orbital, as between the atoms. Most metals' empty p shells aren't projected on, so their neighbours' counts and shares take in part of that weight.", "The d shell of Ho is wide enough to take in part of the neighbours' states, so its weight in the filled states and at the Fermi level can be too high.", "These states are calculated without spin–orbit coupling, which would split In 5p.", "The remaining notes are on the crystal's structure and ground state.", "Ho is calculated as trivalent, with its 4f electrons held in the core, so their moment and levels are left out. Its PAW file is pslibrary's, regenerated with an added f projector that was set by agreement with VASP."], "values": {"filled_shells": {"Ho 5d": {"electrons_per_atom": 2.6, "centre_eV": -2.39, "lower_mark_eV": -5.6, "upper_mark_eV": -0.3}, "Cu 3d": {"electrons_per_atom": 9.7, "centre_eV": -3.08, "lower_mark_eV": -3.7, "upper_mark_eV": -2.4}, "In 5s": {"electrons_per_atom": 1.1, "centre_eV": -6.18, "lower_mark_eV": -7.9, "upper_mark_eV": -2.1}, "In 5p": {"electrons_per_atom": 2.7, "centre_eV": -2.64, "lower_mark_eV": -5.2, "upper_mark_eV": -0.5}}, "states_at_the_fermi_level_per_eV_per_atom": 0.32, "mean_states_per_eV_per_atom_in_ranges_from_the_fermi_level": {"−1.5 to 0 eV": 0.49, "−0.3 to 0 eV": 0.38, "0 to 0.3 eV": 0.26, "0 to 1.5 eV": 0.25}, "shares_at_the_fermi_level_percent": {"Ho 5d": 50, "In 5p": 24, "Cu 3d": 13, "In 5s": 1, "the rest": 12}, "states_at_the_fermi_level_per_eV_per_atom_of_its_element": {"Ho 5d": 0.65, "Cu 3d": 0.085, "In 5s": 0.016, "In 5p": 0.31}}, "structure": {"cell": {"a": 6.551}, "sites": [["Ho", "4a", 0, 0, 0], ["Cu", "8c", 0.25, 0.25, 0.25], ["In", "4b", 0.5, 0.5, 0.5]], "relaxed_in": "r²SCAN", "starting_structure": "a measured one from the Crystallography Open Database"}, "ground_state": {"method": "r²SCAN", "program": "our DFT code", "energy_above_hull_meV_per_atom": 31, "magnetic_order_without_4f_moments": "none"}, "notes_on_the_results": {"notes": ["Within 1.5 eV of the Fermi level the density of states, per eV and atom and averaged over about 0.1 eV, is highest (0.61) at −0.50 eV. Within 1.5 eV of the Fermi level it is lowest (0.18) at +0.60 eV."]}, "run_times": {"this_property": ["Our DFT code, r²SCAN single point with density of states (4 atoms, 9×9×9 k-mesh, 17×17×17 k-mesh for the density of states): 12 s on 4 vCPUs (AMD EPYC)."]}}